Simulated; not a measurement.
{"formula": "RbAcSnS3", "space_group": "P2_1/m", "property": "Bader charges", "method": {"name": "r²SCAN+rVV10, with Bader's analysis of the density", "program": "our DFT code", "known_error": "In our tests on over 100 crystals, our DFT code's and VASP's mean charges of an element differed by 0.01 e in the median, and by about 0.3 e at most, in perchlorates, where our DFT code's match a calculation with all the electrons."}, "notes": ["Sites are numbered by element in the order of the structure's list, and are given only where an element's atoms differ by 0.05 e or more.", "A Bader charge is not an oxidation state: in a salt it's usually smaller, and in an alloy it also counts how the atoms share the space.", "Our own script averages the atoms' charges, and gives any maximum of the density on a bond between two like atoms of a non-metal or metalloid to those atoms.", "The values leave out spin–orbit coupling.", "The remaining notes are on the crystal's structure and ground state.", "The gap in r²SCAN+rVV10 is typically 20 to 30% too narrow, by our tests."], "caution": "The crystal's structure or ground state is in some doubt; see the notes after the results.", "values": {"mean_charges_e": {"Rb": 0.83, "Ac": 2.05, "Sn": 0.87, "S": -1.25}, "charges_of_unlike_sites_e": {"S1": -1.24, "S2": -1.4, "S3": -1.11}, "mean_basin_volumes_Å3": {"Rb": 29.5, "Ac": 25.4, "Sn": 25.3, "S": 37.0}}, "structure": {"cell": {"a": 8.462, "b": 4.241, "c": 11.584, "beta": 103.88}, "sites": [["Rb", "2e", 0.2543, 0.25, 0.2817], ["Ac", "2e", 0.6661, 0.25, 0.1459], ["Sn", "2e", 0.1415, 0.25, 0.565], ["S", "2e", 0.079, 0.25, 0.7667], ["S", "2e", 0.5832, 0.25, 0.8842], ["S", "2e", 0.6622, 0.25, 0.4053]], "relaxed_in": "r²SCAN+rVV10", "starting_structure": "a calculated one from the Alexandria database"}, "ground_state": {"method": "r²SCAN+rVV10", "program": "our DFT code", "energy_above_hull_meV_per_atom": 65, "magnetic_order": "none"}, "notes_on_the_results": {"notes": ["The basins leave out 5% of the cell, where the density is under 0.001 electrons per bohr³.", "The remaining notes are on the crystal's structure and ground state.", "The crystal's strongest bonds, judged by their lengths, formed layers before its relaxation, and now form a three-dimensional network."]}, "run_times": {"this_property": ["Our DFT code, r²SCAN+rVV10 single point with Bader charges (12 atoms, 100 k-points): 27 s on 16 vCPUs (Intel Xeon)."]}}